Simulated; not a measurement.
{"formula": "SrMn2C2", "space_group": "I4/mmm", "property": "orbital make-up of the electronic states", "method": {"name": "r²SCAN, with Löwdin's projections of the states", "program": "our DFT code", "known_error": "In our tests on 61 crystals, our DFT code and VASP agreed within 0.05 eV on a centre and 1 point on a share nine times in ten, but another choice of orbitals often changes a share by 10 to 60% of itself, and typically moves a centre by 0.1 eV, or by 0.3 for an early metal's d and 0.7 for a metal's p."}, "notes": ["Our DFT code projects the states on free atoms' orbitals, made orthogonal by Löwdin's method, and our own script averages over energy, so counts and shares are approximate.", "A shell's centre is the mean energy of the middle 80% of its filled states, over all its element's atoms, and its marks are the means around their 10% and 90% points. Its count includes its share of the bonds, so a formally empty shell has one too.", "Energies are from the Fermi level, and states are counted down to −12 eV, or −17 for C 2p. A shell may have gaps between its marks, so its centre is a mean and needn't be a level. Weight in a distant band can pull a mark far out, and the centre too.", "Densities of states are of both spins, and are converged to about 5%, except beside narrow peaks and in dips. Those at the Fermi level are averaged over about 0.1 eV, so beside a steep edge they take in its tail.", "The rest of the states lies in shells that aren't named, such as most elements' outer s, or in no orbital, as between the atoms. Most metals' empty p shells aren't projected on, so their neighbours' counts and shares take in part of that weight.", "The empty d shell of Sr is projected on for the shares, and not for the counts.", "The d shell of Sr is wide enough to take in part of the neighbours' states, so its weight at the Fermi level can be too high.", "The remaining notes are on the crystal's structure and ground state.", "r²SCAN can give a metal moments that are too large, or that the real one lacks, and can choose the wrong order."], "structure": {"cell": {"a": 3.473, "c": 11.144}, "sites": [["Sr", "2a", 0, 0, 0], ["Mn", "4d", 0, 0.5, 0.25], ["C", "4e", 0, 0, 0.337]], "relaxed_in": "r²SCAN", "starting_structure": "a calculated one from the Alexandria database"}, "values": {"filled_shells": {"Mn 3d": {"electrons_per_atom": 5.7, "centre_eV": -3.06, "lower_mark_eV": -5.9, "upper_mark_eV": -1.0}, "C 2p": {"electrons_per_atom": 3.6, "centre_eV": -4.13, "lower_mark_eV": -5.7, "upper_mark_eV": -2.2}}, "states_at_the_fermi_level_per_eV_per_atom": 0.26, "mean_states_per_eV_per_atom_in_ranges_from_the_fermi_level": {"−1.5 to 0 eV": 0.41, "−0.3 to 0 eV": 0.23, "0 to 0.3 eV": 0.34, "0 to 1.5 eV": 0.7}, "shares_at_the_fermi_level_percent": {"Mn 3d": 69, "C 2p": 15, "Sr 4d": 11, "the rest": 6}, "states_at_the_fermi_level_per_eV_per_atom_of_its_element": {"Sr 4d": 0.14, "Mn 3d": 0.45, "C 2p": 0.096}}, "ground_state": {"method": "r²SCAN", "program": "our DFT code", "energy_above_hull_meV_per_atom": 46, "magnetic_order": "antiferromagnetic"}, "notes_on_the_results": {"notes": ["Within 1.5 eV of the Fermi level the density of states, per eV and atom and averaged over about 0.1 eV, is highest (1.06) at +1.35 eV. Within 1.5 eV of the Fermi level it is lowest (0.23) at −0.20 eV."]}, "run_times": {"this_property": ["Our DFT code, r²SCAN single point with density of states, 2 runs (10 atoms, 400 k-points, 2,166-point k-mesh for the density of states, spin-polarised): 24 to 41 s each on 16 vCPUs (AMD EPYC).", "Of these, the runs added for the analysis of the shells (methods run: r²SCAN) used 11 vCPU-minutes.", "Of these, the runs added for the analysis of the Fermi level (methods run: r²SCAN) used 6.4 vCPU-minutes.", "A calculation may also rest on runs that weren't added for it."]}}